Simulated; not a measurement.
{"material": "amorphous P₂O₅ on SiGe", "family": "amorphous insulators on silicon, germanium and other cubic channels", "design": {"channel": "SiGe", "host": "P", "guest": null, "share": 0.4, "nitrogen": 0}, "what": "one periodic stack of amorphous P₂O₅ and SiGe(001), with two interfaces", "formula": "Ge44O106P36Si44", "method": "A stack is periodic, with two abrupt interfaces on SiGe(001), and has no native oxide, interlayer, hydrogen or fixed charge. The insulator has just enough extra anions to take the electrons of the faces' cut bonds. The channel is an unstrained, ordered cell of eight atoms, and not a random alloy. The insulator was melted and quenched between the faces by the learned potential PET-MAD, with every mass set to 25 u, under restraints that keep the channel whole, its back bonds free of anions, the anions apart and the film unpolarised. Then r²SCAN relaxed it for up to about eight steps at one k-point, with the channel's inner planes held, and lined up the two sides by the potentials at their atoms. The insulator's edges are medians over 6 cells of the glass alone, which PET-MAD quenched and r²SCAN relaxed. They are from PBE0 with 1/ε∞ of exact exchange, in one snapshot of PET-MAD's zero-point and 300 K vibrations. The channel's edges are HSE06's at r²SCAN's lattice, with the valence edge raised as spin–orbit coupling raises r²SCAN's. The code is our DFT code, but for the channel's lattice and spin–orbit shift and the glass's ε∞, which are VASP's.", "check_against_measurements": {"summary": "This method failed its check, against internal photoemission from one group on 12 channels and photoemission from seven groups on silicon. Between channels, a change in the insulator's conduction edge over the channel's valence edge was 0.68 eV off (root mean square), where 0.5 was allowed and predicting no change gives 0.70. A change of insulator was 0.69 eV off for electrons, against 0.64, and 0.87 for holes, against 0.92. Without silica, both were about twice as far off as predicting no change. Against internal photoemission, the conduction edges of insulators other than silica lay 0.5 eV too low on silicon, on average, and 0.5 eV too high on germanium. Barriers for holes were 0.7 eV too high on average, and Al₂O₃'s and HfO₂'s on silicon 0.9 to 2.3 eV too high. Nine of the alloy channels weren't compared, SiGe among them. The channel's gap, which the barrier for electrons subtracts, is unchecked, as are the density, the permittivity and the bonds.", "properties": {}}, "caveats": ["The potential feels no long-range field, and it sets where the ions near the interface end up, and so the interface's dipole. Melting eight pairs again in r²SCAN moved their mean barriers by up to 0.7 eV, and the standard errors leave that out.", "A stack has a gap if r²SCAN gives it over 0.3 eV at its one k-point. The others are averaged in, and the mean is unsound if they are the majority.", "By our own rule, a cell is partly crystallised if its cations' strongest Bragg peak is over half a perfect crystal's. Glassy ones have 0.15 to 0.4 of it, and some lie between.", "The hybrid's gaps of these glasses can miss those of real films by about 2 eV either way. Silica's is 9.9 eV against a measured 8.9 (Afanas'ev and Stesmans, 2000)."], "this_stack": {"electron_barrier_ev": 3.286, "hole_barrier_ev": 4.741, "r2scan_gap_at_one_k_point_ev": 0.156}, "mean_of_all_stacks": {"electron_barrier_ev": 3.925, "hole_barrier_ev": 4.102, "percent_with_a_gap": 50.0}, "partly_crystallised": false, "strongest_bragg_peak_of_the_cations": 0.246, "mean_atom_of_the_channel_faces": {"bonds_to_insulator_anions": 2.188, "bonds_to_insulator_cations": 0.0, "bonds_along_the_face": 0.0, "share_with_under_four_bonds": 0.0}, "largest_force_left_ev_angstrom": 0.114, "quench_ps": 14.1, "structure_from_learned_potential": {"lattice_angstrom": [[11.106, 0.0, 0.0], [0.0, 11.106, 0.0], [0.0, 0.0, 37.155]], "sites_fractional": [["Si", 0.0401, 0.9699, 0.3861], ["Ge", 0.1961, 0.2199, 0.3735], ["Si", 0.9855, 0.4523, 0.3761], ["Ge", 0.2797, 0.7675, 0.3659], ["Si", 0.4829, 0.9787, 0.367], ["Ge", 0.777, 0.2526, 0.3635], ["Si", 0.5435, 0.5101, 0.3827], ["Ge", 0.7955, 0.806, 0.3736], ["Si", 0.1128, 0.3678, 0.3329], ["Ge", 0.3706, 0.1302, 0.3379], ["Si", 0.1248, 0.8773, 0.3349], ["Ge", 0.3934, 0.6043, 0.3383], ["Si", 0.6226, 0.3784, 0.3362], ["Ge", 0.9002, 0.0997, 0.3341], ["Si", 0.6312, 0.8789, 0.3335], ["Ge", 0.8916, 0.6243, 0.3433], ["Si", 0.997, 0.2446, 0.2965], ["Ge", 0.2473, 0.0045, 0.2986], ["Si", 0.0037, 0.7473, 0.3003], ["Ge", 0.2477, 0.4988, 0.2999], ["Si", 0.5008, 0.2526, 0.2999], ["Ge", 0.7495, 0.0059, 0.2969], ["Si", 0.5053, 0.7443, 0.2997], ["Ge", 0.7515, 0.5076, 0.3011], ["Si", 0.1223, 0.125, 0.2616], ["Ge", 0.3778, 0.375, 0.2616], ["Si", 0.1223, 0.625, 0.2616], ["Ge", 0.3778, 0.875, 0.2616], ["Si", 0.6223, 0.125, 0.2616], ["Ge", 0.8778, 0.375, 0.2616], ["Si", 0.6223, 0.625, 0.2616], ["Ge", 0.8778, 0.875, 0.2616], ["Si", 0.0027, 0.0, 0.2242], ["Ge", 0.2472, 0.25, 0.2242], ["Si", 0.0027, 0.5, 0.2242], ["Ge", 0.2472, 0.75, 0.2242], ["Si", 0.5027, 0.0, 0.2242], ["Ge", 0.7472, 0.25, 0.2242], ["Si", 0.5027, 0.5, 0.2242], ["Ge", 0.7472, 0.75, 0.2242], ["Si", 0.1223, 0.375, 0.1868], ["Ge", 0.3778, 0.125, 0.1868], ["Si", 0.1223, 0.875, 0.1868], ["Ge", 0.3778, 0.625, 0.1868], ["Si", 0.6223, 0.375, 0.1868], ["Ge", 0.8778, 0.125, 0.1868], ["Si", 0.6223, 0.875, 0.1868], ["Ge", 0.8778, 0.625, 0.1868], ["Si", 0.0027, 0.25, 0.1495], ["Ge", 0.2472, 0.0, 0.1495], ["Si", 0.0027, 0.75, 0.1495], ["Ge", 0.2472, 0.5, 0.1495], ["Si", 0.5027, 0.25, 0.1495], ["Ge", 0.7472, 0.0, 0.1495], ["Si", 0.5027, 0.75, 0.1495], ["Ge", 0.7472, 0.5, 0.1495], ["Si", 0.1223, 0.125, 0.1121], ["Ge", 0.3778, 0.375, 0.1121], ["Si", 0.1223, 0.625, 0.1121], ["Ge", 0.3778, 0.875, 0.1121], ["Si", 0.6223, 0.125, 0.1121], ["Ge", 0.8778, 0.375, 0.1121], ["Si", 0.6223, 0.625, 0.1121], ["Ge", 0.8778, 0.875, 0.1121], ["Si", 0.0016, 0.0045, 0.0743], ["Ge", 0.2475, 0.2507, 0.077], ["Si", 0.0071, 0.4978, 0.0733], ["Ge", 0.2437, 0.7507, 0.0712], ["Si", 0.5135, 0.9922, 0.0763], ["Ge", 0.7444, 0.2528, 0.0743], ["Si", 0.4992, 0.5043, 0.0739], ["Ge", 0.7542, 0.7464, 0.073], ["Si", 0.1292, 0.3705, 0.0373], ["Ge", 0.4047, 0.1434, 0.047], ["Si", 0.1213, 0.8904, 0.0342], ["Ge", 0.3801, 0.6281, 0.0325], ["Si", 0.6228, 0.3817, 0.0374], ["Ge", 0.8757, 0.1296, 0.0376], ["Si", 0.6237, 0.8672, 0.036], ["Ge", 0.8869, 0.6184, 0.0326], ["Si", 0.9973, 0.2575, 0.0022], ["Ge", 0.2809, 0.0187, 0.013], ["Si", 0.9971, 0.8193, 0.9864], ["Ge", 0.2713, 0.4681, 0.9972], ["Si", 0.4904, 0.2703, 0.0028], ["Ge", 0.7606, 0.9872, 0.0011], ["Si", 0.5286, 0.7285, 0.996], ["Ge", 0.7283, 0.5177, 0.9985], ["O", 0.2632, 0.4975, 0.6905], ["P", 0.5874, 0.0352, 0.5002], ["O", 0.1411, 0.0349, 0.9218], ["O", 0.3378, 0.139, 0.7939], ["P", 0.2213, 0.1506, 0.8112], ["O", 0.2766, 0.5178, 0.4306], ["O", 0.646, 0.395, 0.4577], ["O", 0.1135, 0.925, 0.4226], ["O", 0.0823, 0.4984, 0.7322], ["P", 0.1258, 0.4605, 0.6914], ["O", 0.9292, 0.3637, 0.9795], ["O", 0.4818, 0.4153, 0.4119], ["O", 0.6914, 0.7941, 0.5667], ["O", 0.6976, 0.0334, 0.9585], ["O", 0.8936, 0.3385, 0.9111], ["O", 0.6453, 0.9509, 0.6856], ["P", 0.117, 0.9324, 0.8452], ["P", 0.7506, 0.8862, 0.546], ["O", 0.4993, 0.5812, 0.801], ["O", 0.9009, 0.9156, 0.3912], ["O", 0.7142, 0.1891, 0.4089], ["O", 0.1146, 0.7554, 0.4702], ["O", 0.0501, 0.1661, 0.9684], ["P", 0.2702, 0.3849, 0.9184], ["P", 0.6101, 0.525, 0.7793], ["O", 0.3869, 0.8804, 0.3804], ["P", 0.5066, 0.363, 0.4502], ["O", 0.2028, 0.4333, 0.8839], ["O", 0.4371, 0.649, 0.7006], ["O", 0.8802, 0.8598, 0.5271], ["O", 0.2684, 0.1159, 0.9712], ["O", 0.1566, 0.1181, 0.4825], ["O", 0.6266, 0.6304, 0.984], ["O", 0.6566, 0.1135, 0.8162], ["O", 0.8776, 0.358, 0.3836], ["O", 0.8184, 0.7687, 0.7906], ["O", 0.7583, 0.2457, 0.9611], ["O", 0.4249, 0.3861, 0.4793], ["O", 0.262, 0.7971, 0.7579], ["O", 0.4426, 0.413, 0.6203], ["O", 0.2373, 0.2562, 0.8448], ["P", 0.1479, 0.9722, 0.5713], ["P", 0.7821, 0.6499, 0.7791], ["O", 0.8463, 0.5112, 0.4512], ["P", 0.2235, 0.5553, 0.5636], ["O", 0.7266, 0.5503, 0.8058], ["O", 0.1799, 0.1, 0.552], ["O", 0.3196, 0.5026, 0.7632], ["O", 0.6877, 0.5128, 0.4014], ["P", 0.1854, 0.4244, 0.432], ["O", 0.2166, 0.7335, 0.4092], ["O", 0.8104, 0.0044, 0.5625], ["P", 0.9506, 0.9699, 0.5475], ["P", 0.1555, 0.8933, 0.9226], ["O", 0.6398, 0.6199, 0.4584], ["O", 0.3044, 0.8811, 0.4537], ["O", 0.445, 0.9786, 0.9224], ["P", 0.3582, 0.5055, 0.6102], ["O", 0.5219, 0.6574, 0.4016], ["O", 0.8422, 0.9523, 0.7222], ["O", 0.7656, 0.2252, 0.7642], ["O", 0.3663, 0.5747, 0.5717], ["P", 0.1658, 0.1482, 0.9468], ["O", 0.1193, 0.4438, 0.8205], ["O", 0.1517, 0.8222, 0.8201], ["O", 0.0805, 0.1131, 0.3861], ["O", 0.7569, 0.1488, 0.7008], ["O", 0.894, 0.5802, 0.7589], ["P", 0.1063, 0.1448, 0.5175], ["P", 0.2147, 0.3928, 0.8422], ["O", 0.6371, 0.172, 0.9059], ["O", 0.4618, 0.9783, 0.4885], ["O", 0.0221, 0.7099, 0.7179], ["O", 0.1633, 0.8592, 0.8833], ["P", 0.6544, 0.1588, 0.9441], ["O", 0.1929, 0.2528, 0.9221], ["O", 0.0114, 0.9997, 0.5865], ["P", 0.6111, 0.1296, 0.4277], ["O", 0.1002, 0.339, 0.6811], ["O", 0.4801, 0.7741, 0.9548], ["O", 0.6671, 0.9264, 0.5122], ["O", 0.3457, 0.4516, 0.8314], ["O", 0.518, 0.811, 0.4506], ["O", 0.865, 0.3498, 0.7144], ["O", 0.3797, 0.3525, 0.9895], ["P", 0.3297, 0.6221, 0.6807], ["O", 0.577, 0.1422, 0.5219], ["O", 0.2173, 0.4623, 0.9493], ["O", 0.6542, 0.0598, 0.4615], ["P", 0.4105, 0.8472, 0.479], ["O", 0.99, 0.9568, 0.8483], ["P", 0.7225, 0.1023, 0.7833], ["P", 0.1009, 0.4139, 0.5104], ["O", 0.3423, 0.6148, 0.6381], ["O", 0.9835, 0.6786, 0.9958], ["O", 0.7061, 0.7856, 0.4168], ["O", 0.2191, 0.461, 0.5309], ["O", 0.0867, 0.2813, 0.5271], ["O", 0.0912, 0.6595, 0.7809], ["O", 0.9505, 0.1427, 0.7346], ["O", 0.0635, 0.5666, 0.6684], ["O", 0.514, 0.2204, 0.4409], ["P", 0.8381, 0.2302, 0.7272], ["O", 0.0845, 0.9048, 0.5383], ["O", 0.871, 0.8869, 0.9829], ["O", 0.6553, 0.0348, 0.7505], ["O", 0.0263, 0.7924, 0.6535], ["O", 0.5448, 0.1914, 0.9696], ["O", 0.3956, 0.9289, 0.9903], ["P", 0.4097, 0.8939, 0.95], ["O", 0.3979, 0.3633, 0.9145], ["O", 0.5907, 0.4077, 0.764], ["O", 0.2225, 0.3001, 0.4151], ["O", 0.1461, 0.3831, 0.4713], ["P", 0.0812, 0.7069, 0.6774], ["P", 0.8377, 0.3554, 0.946], ["P", 0.9337, 0.0103, 0.7513], ["O", 0.2144, 0.0288, 0.8416], ["O", 0.2211, 0.7179, 0.6845], ["P", 0.024, 0.6127, 0.7479], ["O", 0.9713, 0.0891, 0.5237], ["O", 0.8486, 0.0311, 0.7851], ["O", 0.2192, 0.4718, 0.5999], ["O", 0.0641, 0.4645, 0.4131], ["P", 0.7203, 0.5065, 0.4424], ["O", 0.2922, 0.6588, 0.8131], ["O", 0.396, 0.7622, 0.5079], ["P", 0.1763, 0.8151, 0.441], ["P", 0.7156, 0.0142, 0.7118], ["O", 0.2687, 0.8482, 0.9421], ["O", 0.0999, 0.164, 0.7967], ["P", 0.3602, 0.5398, 0.7984], ["O", 0.5457, 0.0371, 0.4046], ["P", 0.209, 0.7451, 0.7897], ["O", 0.9939, 0.4858, 0.5144], ["O", 0.0397, 0.9375, 0.7568], ["O", 0.0518, 0.8375, 0.9433], ["P", 0.5968, 0.7187, 0.4311], ["O", 0.2424, 0.9255, 0.5936], ["O", 0.1448, 0.6581, 0.561], ["O", 0.667, 0.631, 0.7534], ["O", 0.761, 0.47, 0.9527]]}, "structure_after_r2scan": {"lattice_angstrom": [[11.106, 0.0, 0.0], [0.0, 11.106, 0.0], [0.0, 0.0, 37.155]], "sites_fractional": [["Si", 0.0447, 0.9649, 0.3853], ["Ge", 0.1927, 0.2197, 0.3739], ["Si", 0.9831, 0.4546, 0.373], ["Ge", 0.2844, 0.7632, 0.3653], ["Si", 0.4854, 0.9744, 0.3675], ["Ge", 0.7821, 0.2512, 0.3625], ["Si", 0.5393, 0.5056, 0.3814], ["Ge", 0.7993, 0.806, 0.3735], ["Si", 0.1121, 0.3647, 0.3318], ["Ge", 0.373, 0.1311, 0.34], ["Si", 0.1305, 0.8726, 0.335], ["Ge", 0.3956, 0.6028, 0.3379], ["Si", 0.6243, 0.3739, 0.3368], ["Ge", 0.9015, 0.0968, 0.3342], ["Si", 0.6331, 0.8776, 0.3335], ["Ge", 0.8899, 0.6256, 0.3424], ["Si", 0.9944, 0.242, 0.2959], ["Ge", 0.2494, 0.0052, 0.2991], ["Si", 0.0046, 0.7478, 0.2998], ["Ge", 0.2482, 0.4976, 0.2996], ["Si", 0.5003, 0.2512, 0.2998], ["Ge", 0.7495, 0.0058, 0.2966], ["Si", 0.5053, 0.744, 0.2994], ["Ge", 0.7509, 0.5064, 0.3009], ["Si", 0.1223, 0.125, 0.2616], ["Ge", 0.3778, 0.375, 0.2616], ["Si", 0.1223, 0.625, 0.2616], ["Ge", 0.3778, 0.875, 0.2616], ["Si", 0.6223, 0.125, 0.2616], ["Ge", 0.8778, 0.375, 0.2616], ["Si", 0.6223, 0.625, 0.2616], ["Ge", 0.8778, 0.875, 0.2616], ["Si", 0.0027, 0.0, 0.2242], ["Ge", 0.2472, 0.25, 0.2242], ["Si", 0.0027, 0.5, 0.2242], ["Ge", 0.2472, 0.75, 0.2242], ["Si", 0.5027, 0.0, 0.2242], ["Ge", 0.7472, 0.25, 0.2242], ["Si", 0.5027, 0.5, 0.2242], ["Ge", 0.7472, 0.75, 0.2242], ["Si", 0.1223, 0.375, 0.1868], ["Ge", 0.3778, 0.125, 0.1868], ["Si", 0.1223, 0.875, 0.1868], ["Ge", 0.3778, 0.625, 0.1868], ["Si", 0.6223, 0.375, 0.1868], ["Ge", 0.8778, 0.125, 0.1868], ["Si", 0.6223, 0.875, 0.1868], ["Ge", 0.8778, 0.625, 0.1868], ["Si", 0.0027, 0.25, 0.1495], ["Ge", 0.2472, 0.0, 0.1495], ["Si", 0.0027, 0.75, 0.1495], ["Ge", 0.2472, 0.5, 0.1495], ["Si", 0.5027, 0.25, 0.1495], ["Ge", 0.7472, 0.0, 0.1495], ["Si", 0.5027, 0.75, 0.1495], ["Ge", 0.7472, 0.5, 0.1495], ["Si", 0.1223, 0.125, 0.1121], ["Ge", 0.3778, 0.375, 0.1121], ["Si", 0.1223, 0.625, 0.1121], ["Ge", 0.3778, 0.875, 0.1121], ["Si", 0.6223, 0.125, 0.1121], ["Ge", 0.8778, 0.375, 0.1121], ["Si", 0.6223, 0.625, 0.1121], ["Ge", 0.8778, 0.875, 0.1121], ["Si", 0.0007, 0.0054, 0.0748], ["Ge", 0.2488, 0.2486, 0.0772], ["Si", 0.0086, 0.496, 0.0738], ["Ge", 0.2428, 0.7487, 0.0711], ["Si", 0.513, 0.9918, 0.0765], ["Ge", 0.7431, 0.2522, 0.0748], ["Si", 0.4984, 0.5041, 0.0738], ["Ge", 0.7532, 0.7456, 0.073], ["Si", 0.1271, 0.3639, 0.0381], ["Ge", 0.4027, 0.1388, 0.0466], ["Si", 0.1179, 0.8905, 0.0354], ["Ge", 0.3755, 0.6244, 0.0326], ["Si", 0.62, 0.3788, 0.0385], ["Ge", 0.8721, 0.1268, 0.0387], ["Si", 0.6191, 0.8652, 0.0368], ["Ge", 0.8836, 0.6127, 0.0347], ["Si", 0.9965, 0.2481, 0.0039], ["Ge", 0.2703, 0.0191, 0.0146], ["Si", 0.9923, 0.8145, 0.9895], ["Ge", 0.2688, 0.4602, 0.9988], ["Si", 0.4886, 0.2675, 0.0037], ["Ge", 0.7577, 0.9832, 0.0033], ["Si", 0.5265, 0.7231, 0.9977], ["Ge", 0.7261, 0.5155, 0.0007], ["O", 0.2056, 0.4936, 0.6878], ["P", 0.575, 0.046, 0.4994], ["O", 0.1358, 0.0239, 0.9233], ["O", 0.2402, 0.1316, 0.7911], ["P", 0.1403, 0.1442, 0.816], ["O", 0.2481, 0.5111, 0.447], ["O", 0.6093, 0.3885, 0.4606], ["O", 0.1208, 0.9128, 0.4209], ["O", 0.0447, 0.506, 0.7358], ["P", 0.0699, 0.4595, 0.6942], ["O", 0.9315, 0.3575, 0.981], ["O", 0.454, 0.4378, 0.4132], ["O", 0.6603, 0.8573, 0.5714], ["O", 0.695, 0.0309, 0.9607], ["O", 0.8937, 0.3363, 0.9131], ["O", 0.5934, 0.9661, 0.6941], ["P", 0.0879, 0.9055, 0.847], ["P", 0.7375, 0.9193, 0.5465], ["O", 0.4596, 0.5508, 0.7985], ["O", 0.9069, 0.9103, 0.3925], ["O", 0.7239, 0.1834, 0.4081], ["O", 0.115, 0.7479, 0.469], ["O", 0.0404, 0.1555, 0.9688], ["P", 0.2527, 0.3766, 0.9188], ["P", 0.5709, 0.4999, 0.776], ["O", 0.3892, 0.877, 0.3814], ["P", 0.4786, 0.3526, 0.4456], ["O", 0.1784, 0.4296, 0.8857], ["O", 0.3819, 0.6428, 0.6925], ["O", 0.8639, 0.8594, 0.5329], ["O", 0.2627, 0.1173, 0.9714], ["O", 0.1825, 0.0806, 0.4804], ["O", 0.6281, 0.6297, 0.9849], ["O", 0.6134, 0.0863, 0.8282], ["O", 0.8814, 0.3567, 0.3834], ["O", 0.7542, 0.751, 0.798], ["O", 0.7587, 0.2424, 0.9632], ["O", 0.3931, 0.3295, 0.4738], ["O", 0.2283, 0.7707, 0.7544], ["O", 0.3931, 0.4324, 0.6126], ["O", 0.18, 0.2488, 0.8472], ["P", 0.1413, 0.9512, 0.5717], ["P", 0.7339, 0.6343, 0.7821], ["O", 0.8242, 0.4739, 0.4581], ["P", 0.1553, 0.5505, 0.5572], ["O", 0.6834, 0.5204, 0.8043], ["O", 0.1934, 0.0672, 0.5502], ["O", 0.2781, 0.4742, 0.761], ["O", 0.6789, 0.4858, 0.4041], ["P", 0.1602, 0.4244, 0.4345], ["O", 0.2245, 0.7191, 0.4088], ["O", 0.8148, 0.0345, 0.5573], ["P", 0.9477, 0.9701, 0.5464], ["P", 0.1484, 0.8824, 0.9243], ["O", 0.6357, 0.6113, 0.4578], ["O", 0.3085, 0.8661, 0.4529], ["O", 0.4385, 0.9721, 0.9232], ["P", 0.2962, 0.512, 0.6029], ["O", 0.5419, 0.6566, 0.3973], ["O", 0.7931, 0.9549, 0.7296], ["O", 0.7224, 0.2139, 0.7796], ["O", 0.2938, 0.5902, 0.5665], ["P", 0.1571, 0.1407, 0.9475], ["O", 0.0768, 0.4469, 0.8247], ["O", 0.1632, 0.8241, 0.8196], ["O", 0.0854, 0.1078, 0.3886], ["O", 0.7071, 0.1582, 0.7145], ["O", 0.8549, 0.5821, 0.7627], ["P", 0.1291, 0.1151, 0.5143], ["P", 0.1718, 0.3868, 0.8446], ["O", 0.6406, 0.1695, 0.9075], ["O", 0.4639, 0.9768, 0.483], ["O", 0.976, 0.7142, 0.721], ["O", 0.1466, 0.8455, 0.8848], ["P", 0.6555, 0.1563, 0.9458], ["O", 0.1764, 0.2458, 0.9221], ["O", 0.009, 0.0015, 0.5849], ["P", 0.6104, 0.1346, 0.4239], ["O", 0.0362, 0.3371, 0.6875], ["O", 0.4765, 0.7704, 0.9569], ["O", 0.6738, 0.9472, 0.5081], ["O", 0.3046, 0.4289, 0.8296], ["O", 0.5243, 0.8035, 0.4479], ["O", 0.8197, 0.3528, 0.7329], ["O", 0.3819, 0.352, 0.989], ["P", 0.2689, 0.6179, 0.6753], ["O", 0.5496, 0.1336, 0.5269], ["O", 0.2076, 0.4526, 0.9509], ["O", 0.6381, 0.101, 0.4637], ["P", 0.4191, 0.841, 0.4766], ["O", 0.9594, 0.8876, 0.8467], ["P", 0.6791, 0.0856, 0.795], ["P", 0.067, 0.3758, 0.509], ["O", 0.2627, 0.6116, 0.633], ["O", 0.9798, 0.6736, 0.9985], ["O", 0.7226, 0.7758, 0.4187], ["O", 0.1696, 0.467, 0.5229], ["O", 0.1262, 0.253, 0.5232], ["O", 0.0489, 0.6666, 0.7846], ["O", 0.9027, 0.1397, 0.7458], ["O", 0.9994, 0.563, 0.6724], ["O", 0.5068, 0.2286, 0.4231], ["P", 0.7911, 0.2301, 0.7422], ["O", 0.0732, 0.8846, 0.54], ["O", 0.8663, 0.8813, 0.9851], ["O", 0.6092, 0.0295, 0.7609], ["O", 0.9589, 0.7868, 0.6558], ["O", 0.5441, 0.1914, 0.9701], ["O", 0.3839, 0.9268, 0.9906], ["P", 0.404, 0.8886, 0.9512], ["O", 0.3791, 0.3558, 0.912], ["O", 0.5518, 0.3866, 0.7582], ["O", 0.2078, 0.309, 0.4153], ["O", 0.0819, 0.3679, 0.4674], ["P", 0.0214, 0.7043, 0.6788], ["P", 0.8387, 0.3518, 0.9481], ["P", 0.887, 0.0041, 0.7595], ["O", 0.1525, 0.0268, 0.8467], ["O", 0.1623, 0.7138, 0.6827], ["P", 0.9827, 0.6186, 0.7513], ["O", 0.9886, 0.0743, 0.5189], ["O", 0.8037, 0.0131, 0.7941], ["O", 0.1646, 0.4596, 0.5922], ["O", 0.0594, 0.482, 0.4101], ["P", 0.7026, 0.4852, 0.4452], ["O", 0.2587, 0.6359, 0.8104], ["O", 0.4153, 0.7635, 0.5077], ["P", 0.1802, 0.8028, 0.4396], ["P", 0.6664, 0.0206, 0.7214], ["O", 0.2647, 0.8363, 0.9416], ["O", 0.0112, 0.1576, 0.8096], ["P", 0.3196, 0.5134, 0.7959], ["O", 0.5589, 0.0235, 0.4054], ["P", 0.1825, 0.7325, 0.7888], ["O", 0.949, 0.3981, 0.5239], ["O", 0.9937, 0.9307, 0.7628], ["O", 0.047, 0.8273, 0.946], ["P", 0.6081, 0.7121, 0.4296], ["O", 0.2228, 0.8969, 0.597], ["O", 0.0619, 0.6402, 0.5575], ["O", 0.6267, 0.6141, 0.7535], ["O", 0.762, 0.466, 0.9551]]}, "definitions": "The barrier for holes is the channel's valence edge less the insulator's, and that for electrons is the insulator's conduction edge less the channel's. By our own rule, the glass's valence edge passes over one filled level for every 20 anions, which in oxides usually puts it 0.2 to 0.7 eV under the highest, and with nitrogen can put it further. Its conduction edge passes over up to as many empty levels that are spread over fewer than ten atoms.", "run_times": ["r²SCAN and HSE06 on the channel's crystal in our DFT code (8 atoms): 40 s on 16 vCPUs (AMD EPYC).", "melt, quench and vibrations of the glass with PET-MAD, 6 runs (112 atoms): 2,227 to 4,585 s each on 4 vCPUs (AMD EPYC).", "r²SCAN relaxation of the glass in our DFT code, 6 runs (112 atoms): 419 to 1,302 s each on 16 vCPUs (AMD EPYC, Intel Xeon).", "levels of the glass in our DFT code, once with HSE06 and twice with dielectric-dependent PBE0, 6 runs (112 atoms): 231 to 445 s each on 16 vCPUs (AMD EPYC, Intel Xeon).", "melt and quench of the insulator on the channel with PET-MAD, 10 runs (230 atoms): 1,187 to 2,757 s each on 16 vCPUs (AMD EPYC).", "r²SCAN relaxation of the stack in our DFT code, 10 runs (230 atoms): 268 to 618 s each on 16 vCPUs (AMD EPYC, Intel Xeon)."]}